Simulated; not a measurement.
{"formula": "NbNi4In", "space_group": "Cmcm", "property": "Bader charges", "method": {"name": "r²SCAN, with Bader's analysis of the density", "program": "our DFT code", "known_error": "In our tests on over 100 crystals, our DFT code's and VASP's mean charges of an element differed by 0.01 e in the median, and by about 0.3 e at most, in perchlorates, where our DFT code's match a calculation with all the electrons."}, "notes": ["Sites are numbered by element in the order of the structure's list, and are given only where an element's atoms differ by 0.05 e or more.", "A Bader charge is not an oxidation state: in a salt it's usually smaller, and in an alloy it also counts how the atoms share the space.", "Our own script averages the atoms' charges, and gives any maximum of the density on a bond between two like atoms of a non-metal or metalloid to those atoms.", "Electrons between the atoms, as in an electride, count as an atom's unless the density has a maximum there."], "values": {"mean_charges_e": {"Nb": 1.27, "Ni": -0.43, "In": 0.45}, "charges_of_unlike_sites_e": {"Ni1": -0.34, "Ni2": -0.36, "Ni3": -0.51}, "mean_basin_volumes_Å3": {"Nb": 12.9, "Ni": 12.6, "In": 18.4}}, "structure": {"cell": {"a": 3.653, "b": 17.586, "c": 5.083}, "sites": [["Nb", "4c", 0, 0.4219, 0.25], ["Ni", "4a", 0, 0, 0], ["Ni", "4c", 0, 0.5685, 0.25], ["Ni", "8f", 0, 0.1405, 0.0093], ["In", "4c", 0, 0.7302, 0.25]], "relaxed_in": "r²SCAN", "starting_structure": "a calculated one from the Alexandria database"}, "ground_state": {"method": "r²SCAN", "program": "our DFT code", "energy_above_hull_meV_per_atom": 56, "magnetic_order": "none"}, "run_times": {"this_property": ["Our DFT code, r²SCAN single point with Bader charges (12 atoms, 560 k-points): 22 s on 16 vCPUs (AMD EPYC)."]}}